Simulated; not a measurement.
{"formula": "Sc8P3NS4", "space_group": "R-3m", "property": "orbital make-up of the electronic states", "method": {"name": "r²SCAN, with Löwdin's projections of the states", "program": "our DFT code", "known_error": "In our tests on 61 crystals, our DFT code and VASP agreed within 0.05 eV on a centre and 1 point on a share nine times in ten, but another choice of orbitals often changes a share by 10 to 60% of itself, and typically moves a centre by 0.1 eV, or by 0.3 for an early metal's d and 0.7 for a metal's p."}, "notes": ["Our DFT code projects the states on free atoms' orbitals, made orthogonal by Löwdin's method, and our own script averages over energy, so counts and shares are approximate.", "A shell's centre is the mean energy of the middle 80% of its filled states, over all its element's atoms, and its marks are the means around their 10% and 90% points. Its count includes its share of the bonds, so a formally empty shell has one too.", "What a shell has below the lowest energy that is counted, as in the 2s bands of N, O and F, is left out, so its count can be short.", "Energies are from the Fermi level, and states are counted down to −12 eV. A shell may have gaps between its marks, so its centre is a mean and needn't be a level. Weight in a distant band can pull a mark far out, and the centre too.", "Densities of states are of both spins, and are converged to about 5%, except beside narrow peaks and in dips. Those at the Fermi level are averaged over about 0.1 eV, so beside a steep edge they take in its tail.", "The rest of the states lies in shells that aren't named, such as most elements' outer s, or in no orbital, as between the atoms. Most metals' empty p shells aren't projected on, so their neighbours' counts and shares take in part of that weight.", "The d shell of Sc is wide enough to take in part of the neighbours' states, so its weight in the filled states and at the Fermi level can be too high."], "values": {"filled_shells": {"Sc 3d": {"electrons_per_atom": 1.8, "centre_eV": -3.4, "lower_mark_eV": -6.9, "upper_mark_eV": -0.3}, "P 3p": {"electrons_per_atom": 4.0, "centre_eV": -3.59, "lower_mark_eV": -5.4, "upper_mark_eV": -2.5}, "N 2p": {"electrons_per_atom": 4.3, "centre_eV": -4.0, "lower_mark_eV": -5.0, "upper_mark_eV": -3.2}, "S 3p": {"electrons_per_atom": 4.8, "centre_eV": -5.05, "lower_mark_eV": -6.4, "upper_mark_eV": -3.3}}, "states_at_the_fermi_level_per_eV_per_atom": 0.35, "mean_states_per_eV_per_atom_in_ranges_from_the_fermi_level": {"−1.5 to 0 eV": 0.17, "−0.3 to 0 eV": 0.34, "0 to 0.3 eV": 0.37, "0 to 1.5 eV": 0.61}, "shares_at_the_fermi_level_percent": {"Sc 3d": 85, "S 3p": 5, "P 3p": 3, "N 2p": 1, "the rest": 6}, "states_at_the_fermi_level_per_eV_per_atom_of_its_element": {"Sc 3d": 0.6, "P 3p": 0.062, "N 2p": 0.044, "S 3p": 0.067}}, "structure": {"cell": {"a": 7.297, "c": 18.067}, "sites": [["Sc", "6c", 0, 0, 0.247], ["Sc", "18h", 0.1551, 0.8449, 0.5748], ["P", "9d", 0.5, 0, 0.5], ["N", "3b", 0, 0, 0.5], ["S", "3a", 0, 0, 0], ["S", "9e", 0.5, 0, 0]], "relaxed_in": "r²SCAN", "starting_structure": "a calculated one from the Alexandria database"}, "ground_state": {"method": "r²SCAN", "program": "our DFT code", "energy_above_hull_meV_per_atom": 70, "magnetic_order": "none"}, "notes_on_the_results": {"notes": ["Within 1.5 eV of the Fermi level the density of states, per eV and atom and averaged over about 0.1 eV, is highest (1.09) at the upper end of that range. Within 1.5 eV of the Fermi level it is lowest (0.015) at the lower end of that range."]}, "run_times": {"this_property": ["Our DFT code, r²SCAN single point with density of states (16 atoms, 6×6×6 k-mesh, 11×11×11 k-mesh for the density of states): 26 s on 16 vCPUs (AMD EPYC)."]}}